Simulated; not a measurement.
{"formula": "SrIr3B2", "space_group": "P6/mmm", "property": "optical response and colour of a metal", "method": {"name": "r²SCAN", "program": "dft", "known_error": "In our tests on 21 metals, its reflectance near 633 nm missed the measured one by 4 percentage points in the median, but by 19 to 28 in copper, TiN and AuAl₂, and in an earlier test by 38 in VN."}, "notes": ["The spectrum is that of independent particles, without local fields or spin–orbit coupling. The free electrons' damping isn't calculated, but taken as 0.1 eV. The transitions between bands are smeared by 0.1 eV, and their lifetimes, which would smooth peaks and dips, are left out.", "A reflectance is a flat surface's at normal incidence, and the colour is that of its mirror reflection in daylight. They and ε are means over polarisations. The film is free-standing and has that mean ε, and the sunlight is AM1.5G. The sphere is far smaller than the wavelength, and a value for a range is a mean over photon energy. The dip is the lowest clear local minimum from 390 to 750 nm, and its place is only rough.", "The lowest plasmon is taken as the first energy at which ε₁ rises through zero with an ε₂ under 2, or under 5 if that zero is sharp. The strongest peak of energy loss can lie far higher. Over 8 eV ε₁ often grazes zero, so the plasmon can be many eV wide, and another zero could have counted. Its energy hasn't been tested against measurement."], "values": {"unscreened_plasma_energy_of_free_electrons_eV": 4.05, "least_unscreened_plasma_energy_over_polarisations_eV": 3.94, "polarisation_of_plasmon_and_onset": "none, as they are those of the mean ε", "lowest_plasmon_eV": 15.85, "interband_onset_eV": null, "reflectance_percent": {"450 nm": 44, "550 nm": 46, "633 nm": 42, "650 nm": 42}, "permittivity_at_633_nm": {"ε1": 8.2, "ε2": 11}, "dip_in_reflectance": {"wavelength_nm": 720, "reflectance_percent": 40}, "interband_ε2": {"0.5 eV": 17, "0.75 eV": 19, "1 eV": 27, "1.25 eV": 19, "1.5 eV": 12, "2 eV": 11, "3 eV": 13, "5 eV": 7.8}, "colour_CIELAB": {"L*": 73, "a*": -3, "b*": 1, "C*": 3}, "sunlight_absorbed_by_an_opaque_piece_percent": 52, "daylight_through_a_10_nm_film_percent": 30, "width_of_hyperbolic_range_eV": 0.0, "absorption_of_a_small_sphere_in_water_um2_per_um3": {"400 to 700 nm": 13, "700 to 1350 nm": 7.0}, "mean_interband_ε2_from_800_to_2500_nm": 20}, "structure": {"cell": {"a": 5.686, "c": 2.934}, "sites": [["Sr", "1a", 0, 0, 0], ["Ir", "3g", 0.5, 0, 0.5], ["B", "2c", "1/3", "2/3", 0]], "relaxed_in": "r²SCAN", "starting_structure": "a calculated one, made by putting other elements into a structure from the Materials Project or the Crystallography Open Database and relaxing it with the learned potential PET-OMat"}, "ground_state": {"method": "r²SCAN", "program": "dft", "energy_above_hull_meV_per_atom": 34, "magnetic_order": "none"}, "notes_on_the_results": {"notes": ["The free electrons' plasma energy is 4.05 eV (4.1 across c and 3.9 along c). The mean ε₁ first rises through zero at 0.78 eV, but with an ε₂ of 23 that is too damped to count as a plasmon. The lowest zero that is sharp, or has little loss, is the plasmon at 15.85 eV.", "Up to 8 eV, the mean ε₂ of the transitions between bands has local peaks of 29 at 1.0 eV, 18 at 2.5 eV and 8.9 at 6.8 eV. It is already over 1 at 0.3 eV, the lowest energy that is looked at, so no onset is given. A clear window, in which it stays under 1 just above the plasmon, is looked for only where the plasmon lies under 5 eV.", "At 633 nm, depending on the polarisation, it reflects 45% across c and 37% along c, a contrast of 8 points.", "The absorption of a small sphere of it in water has no strong, clear peak between 0.5 and 5 eV, but rises to 48 μm² per μm³ by 5 eV. The sphere's plasmon needs ε₁ near −3.5 and a small ε₂.", "From 1.09 eV to 1.48 eV, ε₁ is negative for one polarisation and positive for another, and that is the widest of several such stretches. But to count as hyperbolic it has to be larger in size than ε₂ in both, and no such range is 0.05 eV wide. Within that stretch it comes nearest at 1.28 eV, where ε is −7.1 + 22i across c and 3.1 + 9.7i along c."]}, "run_times": {"this_property": ["r²SCAN single point with independent-particle optics (6 atoms, 960 k-points, 81 bands, k·p interpolation between the k-points): 34 s on 4 vCPUs (AMD EPYC)."]}}